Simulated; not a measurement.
{"formula": "Pt6Bi2P", "space_group": "C2/m", "property": "Bader charges", "method": {"name": "r²SCAN, with Bader's analysis of the density", "program": "our DFT code", "known_error": "In our tests on over 100 crystals, our DFT code's and VASP's mean charges of an element differed by 0.01 e in the median, and by about 0.3 e at most, in perchlorates, where our DFT code's match a calculation with all the electrons."}, "notes": ["A Bader charge is not an oxidation state: in a salt it's usually smaller, and in an alloy it also counts how the atoms share the space.", "Our own script averages the atoms' charges, and gives any maximum of the density on a bond between two like atoms of a non-metal or metalloid to those atoms.", "Electrons between the atoms, as in an electride, count as an atom's unless the density has a maximum there.", "The values leave out spin–orbit coupling."], "structure": {"cell": {"a": 9.992, "b": 5.681, "c": 5.958, "beta": 106.8}, "sites": [["Pt", "4i", 0.1194, 0, 0.7078], ["Pt", "8j", 0.1346, 0.2531, 0.2988], ["Bi", "4i", 0.3614, 0, 0.1584], ["P", "2a", 0, 0, 0]], "relaxed_in": "r²SCAN", "starting_structure": "a calculated one from the Alexandria database"}, "values": {"mean_charges_e": {"Pt": -0.38, "Bi": 0.97, "P": 0.33}, "mean_basin_volumes_Å3": {"Pt": 18.5, "Bi": 19.6, "P": 11.5}}, "ground_state": {"method": "r²SCAN", "program": "our DFT code", "energy_above_hull_meV_per_atom": 110, "magnetic_order": "none"}, "run_times": {"this_property": ["Our DFT code, r²SCAN single point with Bader charges (9 atoms, 540 k-points): 15 s on 16 vCPUs (AMD EPYC)."]}}